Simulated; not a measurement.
{"formula": "BaSr7MnTi7O24", "space_group": "R3m", "property": "lattice thermal conductivity", "of": {"temperature_K": 600}, "method": {"name": "the phonons' Boltzmann equation with three-phonon, four-phonon and isotope scattering but none by spins, and wave-like tunnelling between branches, on forces from r²SCAN+U", "program": "The DFT code, phono3py 4.13 and FourPhonon 1.3, with our own scripts for the force constants", "known_error": "In our tests near 300 K, some in PBEsol, crystals that were too anharmonic for this method or had imaginary modes came out at 0.3 to 4 times the measured value."}, "notes": ["Ba and Sr are ordered here on sites with like surroundings, over which a real sample may mix them at random. The conductivity is the ordered model's. Scattering by disorder is left out, so the disordered alloy's may be several times lower, above all where it mixes unlike masses.", "The forces are those of the antiferromagnetic state that was calculated, at 0 K. Heat that the spins carry is left out, and so is their scattering of phonons. That scattering would lower the lattice's part, above all where the spins are disordered. In our test at 300 K, MnF₂, MnO and MnTe, and NiO and Fe₂O₃ with a U, came out at 0.7 to 1.4 times their measured conductivities, but Cr₂O₃ at 3.4 times.", "An element's sites are numbered in the order in which the structure lists them.", "Wavevectors q are in the reciprocal axes of the conventional cell.", "The remaining notes are on the crystal's structure and ground state.", "In our tests on oxides, the gap in r²SCAN with a U missed measured ones by 0.5 eV on average, and was about as often too wide as too narrow.", "r²SCAN+U can choose the wrong magnetic order, or give one to a crystal that really has none."], "caution": "Some of these results are doubtful; see the notes after them.", "values": {"conductivity_W_per_m_K": null}, "structure": {"cell": {"a": 11.054, "c": 13.536}, "sites": [["Ba", "3a", 0, 0, -0.0001], ["Sr", "3a", 0, 0, 0.4972], ["Sr", "9b", 0.1657, 0.8343, 0.3312], ["Sr", "9b", 0.168, 0.832, 0.8323], ["Mn", "3a", 0, 0, 0.2493], ["Ti", "3a", 0, 0, 0.7475], ["Ti", "9b", 0.1659, 0.8341, 0.5815], ["Ti", "9b", 0.168, 0.832, 0.0818], ["O", "9b", 0.0831, 0.9169, 0.6643], ["O", "9b", 0.083, 0.917, 0.1693], ["O", "9b", 0.2488, 0.7512, 0.4966], ["O", "9b", 0.2517, 0.7483, 0.9982], ["O", "18c", 0.0004, 0.2534, 0.9988], ["O", "18c", 0.0847, 0.4176, 0.1651]], "relaxed_in": "r²SCAN+U (U = 1.7 eV on Mn and 1.4 eV on Ti)", "starting_structure": "a calculated one from the Materials Project"}, "ground_state": {"method": "r²SCAN+U", "program": "dft", "energy_above_hull_meV_per_atom": 9, "magnetic_order": "antiferromagnetic"}, "notes_on_the_results": {"notes": ["The conductivity isn't settled, since at 600 K the calculated widths of its phonons are on average 10.3% of their frequencies, and we trust this perturbation theory only up to 8%. The fitted force constants give no imaginary phonon.", "The solution itself came to 3.19 W/(m K), as a mean over directions. That and the figures below may be far off, and count as no values. In our tests, crystals that were too anharmonic mostly came out at 0.4 to 0.9 times their measured conductivities, but CuI at 4 times. The force constants were fitted to the forces in 24 randomly displaced supercells, with Born charges found by perturbation theory with PBEsol+U, on the crystal as relaxed in that, with a U of 3.9 eV on Mn.", "By direction, the solution came to 3.18 W/(m K) in the plane of a and b, and 3.21 along c.", "The heat capacity is 3.26 MJ/(m³ K). In displacements as large as classical thermal motion's, the cubic forces are 19% of the harmonic ones. The strongest bonds set that figure, which says little of a loosely held atom. Over all the modes, most of which carry little heat, the phonons' widths are on average 10.3% of their frequencies. Four-phonon collisions make 27% of the scattering of those that carry the heat.", "Half of the heat is carried by phonons below 195 cm⁻¹, and nine tenths below 400, in a spectrum that reaches 832. Half is carried by free paths of over 0.83 nm, in modes that hold 9.8% of the heat capacity. Half is carried by phonons that are faster than 3.4 km/s, and half by those that live longer than 0.26 ps. These medians follow whichever modes still carry the heat, so more scattering can raise them.", "By frequency, in steps of 50 cm⁻¹ from zero, the shares of the heat are 10, 16, 10, 15, 9, 11, 9, 9 and 8%, with 2% above 450. By branch, counted from the lowest at each wavevector, the first 6 carry 7, 11, 3, 2, 2 and 1%, and the other 114 together 75%.", "These are the 8 modes with the largest shares of the heat on this mesh of 225 wavevectors, each with its number of equivalent wavevectors, its frequency, speed and lifetime, and their joint share: branch 2 at q = (1/5, 0, 0), ×6, 32 cm⁻¹, 4.2 km/s, 4.2 ps, 2.3%; branch 2 at q = (0, 1/5, 1/3), ×6, 48 cm⁻¹, 3.9 km/s, 3.6 ps, 1.7%; branch 1 at q = (1/5, 0, 0), ×6, 32 cm⁻¹, 4.2 km/s, 3.0 ps, 1.7%; branch 2 at q = (1/5, 0, 1/3), ×6, 48 cm⁻¹, 3.8 km/s, 3.0 ps, 1.4%; branch 3 at q = (1/5, 0, 0), ×6, 55 cm⁻¹, 7.5 km/s, 0.70 ps, 1.2%; branch 2 at q = (1/5, 1/5, 0), ×6, 53 cm⁻¹, 3.6 km/s, 2.4 ps, 0.8%; branch 5 at q = (1/5, 1/5, 0), ×6, 90 cm⁻¹, 5.8 km/s, 0.92 ps, 0.8%; branch 1 at q = (1/5, 0, 1/3), ×6, 47 cm⁻¹, 3.6 km/s, 1.8 ps, 0.7%. The modes nearest Γ also stand for the longer waves that the mesh misses, so their shares, and those of the lowest frequencies, depend on the mesh. The four-phonon rates are sampled at random, so the lifetime and share of a mode that is scattered mostly that way can be far off.", "It would be 19% higher without four-phonon scattering, the same with one isotope of each element, and 1% lower by relaxation times, which treat every collision as resisting the flow. Tunnelling between modes gives 61% of it, or 2.0 W/(m K), which is left out of the shares of the heat above. In grains of 100 nm, whose walls scatter every phonon, it is 3.16 W/(m K), or 99% as much. That includes 2.0 W/(m K) of tunnelling, which was calculated again with the walls' scattering added to the modes' widths. Of the heat in those grains, tunnelling aside, half is carried below 199 cm⁻¹ and nine tenths below 402, and the lowest three branches carry 19%. Tunnelling isn't calculated again for the mean values without four-phonon scattering and with one isotope of each element, but is held at 2.0 W/(m K).", "By the fitted force constants, the lowest optical mode at Γ is 40 cm⁻¹, moving the atoms mostly perpendicular to c, with 99% of its kinetic energy on O (28% on O6 and 25% on O1); and the lowest mode of the waves that double the cell, at q = (1/2, 0, 1/2), is 57 cm⁻¹, with 98% of its kinetic energy on O (28% on O1 and 27% on O6). Under 40 cm⁻¹ the fit can be off by tens of cm⁻¹, and can hide a weak instability. A mode can be low because its atoms are heavy, so these shares needn't show which atom is held most loosely.", "At 600 K its phonons are strongly damped. Heat then also shifts their frequencies, which is left out, and can change the value by a third or more. This cell is nearly made up of copies of a smaller one, whose branches it folds together, so tunnelling's share isn't settled. In our test, on structures that a learned potential relaxed and with its forces, practically pure MgO, Si and AlN in cells of 16 to 64 atoms got 11 to 25% less conductivity than in their own cells, and up to 22% of it counted as tunnelling, against under 1%.", "In its harmonic spectrum, by frozen waves, a mode at Γ or on the zone's boundary is too soft, beside the calculation's noise, to be sure of its frequency or that it's real."]}, "run_times": {"this_property": ["Drawing of randomly displaced supercells: 5 s on 4 vCPUs (AMD EPYC).", "r²SCAN+U single point, 28 runs (spin-polarised): from 88 s (240 atoms, 2 k-points) to 12 min (320 atoms, 4 k-points) on 16 vCPUs, summing to 2.0 h.", "PBEsol+U single point (80 atoms, 2×2×2 k-mesh, spin-polarised): 66 s on 4 vCPUs (AMD EPYC).", "PBEsol+U single point (80 atoms, 50 k-points, spin-polarised): 97 s on 16 vCPUs (Intel Xeon).", "PBEsol+U relaxation (80 atoms, 2×2×2 k-mesh, spin-polarised, 6 steps): 37 s on 16 vCPUs (Intel Xeon).", "PBEsol+U single point with band energies, 2 runs (80 atoms, 50 k-points, spin-polarised): 92 s (bands at 3 k-points) and 1.8 min (bands at 13 k-points) on 16 vCPUs.", "PBEsol+U DFPT permittivity and Born charges with their ground state (80 atoms, 16 k-points, further k-points of its own for the field's response, spin-polarised): 6.5 min on 16 vCPUs (Intel Xeon).", "phono3py and FourPhonon, phonon Boltzmann transport with three-phonon scattering and randomly sampled four-phonon processes, after a fit of force constants to given forces (40 atoms, 225 three-phonon q-points): 8.6 min on 16 vCPUs (Intel Xeon).", "Together these used 37 vCPU-hours."]}}